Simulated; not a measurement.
{"formula": "Y3Cu4Sn4", "space_group": "Immm", "property": "Bader charges", "method": {"name": "r²SCAN, with Bader's analysis of the density", "program": "our DFT code", "known_error": "In our tests on over 100 crystals, our DFT code's and VASP's mean charges of an element differed by 0.01 e in the median, and by about 0.3 e at most, in perchlorates, where our DFT code's match a calculation with all the electrons."}, "notes": ["Sites are numbered by element in the order of the structure's list, and are given only where an element's atoms differ by 0.05 e or more.", "A Bader charge is not an oxidation state: in a salt it's usually smaller, and in an alloy it also counts how the atoms share the space.", "Our own script averages the atoms' charges, and gives any maximum of the density on a bond between two like atoms of a non-metal or metalloid to those atoms.", "Electrons between the atoms, as in an electride, count as an atom's unless the density has a maximum there.", "The values leave out spin–orbit coupling."], "structure": {"cell": {"a": 4.453, "b": 6.933, "c": 14.659}, "sites": [["Y", "2a", 0, 0, 0], ["Y", "4j", 0.5, 0, 0.3684], ["Cu", "8l", 0, 0.3139, 0.3296], ["Sn", "4h", 0, 0.2024, 0.5], ["Sn", "4i", 0, 0, 0.2166]], "relaxed_in": "r²SCAN", "starting_structure": "a calculated one from the Materials Project"}, "values": {"mean_charges_e": {"Y": 1.63, "Cu": -0.38, "Sn": -0.85}, "charges_of_unlike_sites_e": {"Y1": 1.59, "Y2": 1.65, "Sn1": -1.11, "Sn2": -0.59}, "mean_basin_volumes_Å3": {"Y": 16.5, "Cu": 16.5, "Sn": 27.7}}, "ground_state": {"method": "r²SCAN", "program": "our DFT code", "energy_above_hull_meV_per_atom": 0, "magnetic_order": "none"}, "run_times": {"this_property": ["Our DFT code, r²SCAN single point with Bader charges (11 atoms, 432 k-points): 13 s on 16 vCPUs (AMD EPYC)."]}}